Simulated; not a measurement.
{"formula": "HfTi3N2", "space_group": "Amm2", "property": "band gap", "method": {"name": "HSE06, without phonons or spin–orbit coupling", "program": "dft", "known_error": "In our tests HSE06 closed several narrow gaps, of up to 0.3 eV, and an optical one of 0.75 eV. A zero can also be false where the real crystal has a lower symmetry."}, "notes": ["The calculation keeps the crystal's symmetry, so it could miss a gap that needs orbitals or charges to order, or atoms to pair."], "structure": {"cell": {"a": 3.086, "b": 6.994, "c": 7.258}, "sites": [["Hf", "2a", 0, 0, 0], ["Ti", "2a", 0, 0, 0.4114], ["Ti", "4e", 0.5, 0.2008, 0.7064], ["N", "2a", 0, 0, 0.698], ["N", "2b", 0.5, 0, 0.2186]], "relaxed_in": "r²SCAN", "starting_structure": "a calculated one from the Open Quantum Materials Database"}, "values": {"band_gap_eV": 0.0}, "ground_state": {"method": "r²SCAN", "program": "dft", "energy_above_hull_meV_per_atom": 30, "band_gap_eV": 0.0, "band_gap_with_spin_orbit_eV": 0.0, "magnetic_order": "none"}, "run_times": {"this_property": ["HSE06 single point with band energies (6 atoms, 216 k-points, bands at 10 k-points): 1.8 min on 16 vCPUs (AMD EPYC).", "HSE06 single point (6 atoms, 216 k-points): 48 s on 16 vCPUs (AMD EPYC).", "Together these used 41 vCPU-minutes."]}}